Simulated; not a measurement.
{"formula": "Rh3PtGe2", "space_group": "Pmc2_1", "property": "optical response and colour of a metal", "method": {"name": "r²SCAN", "program": "dft", "known_error": "In our tests on 21 metals, its reflectance near 633 nm missed the measured one by 4 percentage points in the median, but by 19 to 28 in copper, TiN and AuAl₂, and in an earlier test by 38 in VN."}, "notes": ["The spectrum is that of independent particles, without local fields or spin–orbit coupling. The free electrons' damping isn't calculated, but taken as 0.1 eV. The transitions between bands are smeared by 0.1 eV, and their lifetimes, which would smooth peaks and dips, are left out.", "A reflectance is a flat surface's at normal incidence, and the colour is that of its mirror reflection in daylight. They and ε are means over polarisations. The film is free-standing and has that mean ε, and the sunlight is AM1.5G. The sphere is far smaller than the wavelength, and a value for a range is a mean over photon energy.", "The lowest plasmon is taken as the first energy at which ε₁ rises through zero with an ε₂ under 2, or under 5 if that zero is sharp. The strongest peak of energy loss can lie far higher. Over 8 eV ε₁ often grazes zero, so the plasmon can be many eV wide, and another zero could have counted. Its energy hasn't been tested against measurement."], "values": {"unscreened_plasma_energy_of_free_electrons_eV": 2.96, "least_unscreened_plasma_energy_over_polarisations_eV": 2.7, "polarisation_of_plasmon_and_onset": "along b", "lowest_plasmon_eV": 22.4, "interband_onset_eV": null, "reflectance_percent": {"450 nm": 52, "550 nm": 54, "633 nm": 56, "650 nm": 57}, "permittivity_at_633_nm": {"ε1": -0.7, "ε2": 22}, "interband_ε2": {"0.5 eV": 58, "0.75 eV": 47, "1 eV": 40, "1.25 eV": 39, "1.5 eV": 33, "2 eV": 21, "3 eV": 13, "5 eV": 8.7}, "plasmonic_quality_−ε1/ε2_at_633_nm": 0.03, "colour_CIELAB": {"L*": 79, "a*": 1, "b*": 3, "C*": 3}, "sunlight_absorbed_by_an_opaque_piece_percent": 41, "daylight_through_a_10_nm_film_percent": 22, "width_of_hyperbolic_range_eV": 0.0, "absorption_of_a_small_sphere_in_water_um2_per_um3": {"400 to 700 nm": 15, "700 to 1350 nm": 4.1}, "mean_interband_ε2_from_800_to_2500_nm": 43}, "structure": {"cell": {"a": 4.043, "b": 7.604, "c": 5.559}, "sites": [["Rh", "2a", 0, 0.0483, 0], ["Rh", "2a", 0, 0.3242, 0.3692], ["Rh", "2b", 0.5, 0.1799, 0.6883], ["Pt", "2b", 0.5, 0.4466, 0.0591], ["Ge", "2a", 0, 0.3469, 0.8101], ["Ge", "2b", 0.5, 0.1389, 0.2536]], "relaxed_in": "r²SCAN", "starting_structure": "a calculated one from the Alexandria database"}, "ground_state": {"method": "r²SCAN", "program": "dft", "energy_above_hull_meV_per_atom": 39, "magnetic_order": "none"}, "notes_on_the_results": {"notes": ["The free electrons' plasma energy is 2.96 eV (2.7 along a, 3.4 along b and 2.7 along c). The plasmon is given for light polarised along b, where the crystal conducts best. That polarisation's ε₁ first rises through zero at 3.22 eV, but with an ε₂ of 10 that is too damped to count as a plasmon. The lowest zero that is sharp, or has little loss, is the plasmon at 22.40 eV.", "For light polarised along b, the ε₂ of the transitions between bands is already over 1 at 0.3 eV, the lowest energy that is looked at, so no onset is given. A clear window, in which it stays under 1 just above the plasmon, is looked for only where the plasmon lies under 5 eV.", "At 633 nm, by axis, ε is 3.6 + 23i along a, −3.4 + 21i along b and −2.3 + 22i along c. Depending on the polarisation, it reflects 54% along a, 58% along b and 57% along c, a contrast of 4 points.", "The absorption of a small sphere of it in water has no strong, clear peak between 0.5 and 5 eV, but rises to 46 μm² per μm³ by 5 eV. The sphere's plasmon needs ε₁ near −3.5 and a small ε₂.", "From 0.41 eV to 3.07 eV, ε₁ is negative for one polarisation and positive for another, and that is the widest of several such stretches. But to count as hyperbolic it has to be larger in size than ε₂ in both, and no such range is 0.05 eV wide. Within that stretch it comes nearest at 0.56 eV, where ε is −2.5 + 41i along a, −22 + 75i along b and 19 + 66i along c."]}, "run_times": {"this_property": ["r²SCAN single point with independent-particle optics (12 atoms, 360 k-points, 180-point k-mesh for the optics, 192 bands, k·p interpolation between the k-points): 3.2 min on 4 vCPUs (AMD EPYC)."]}}